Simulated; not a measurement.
{"step": "SiN(C(CH3)(NCH3))(CH3)* → Me-amd* + Si*", "abbreviations": {"Me-amd": "N,N'-dimethylacetamidinate, C4H9N2"}, "face": "Ru(10-15)", "about": "Part of a network of reactions for the thermal atomic layer deposition of Ru on itself. The slab was cut from the crystal at rev-vdW-DF2's lattice (a = 2.711, c = 4.276 Å), and is 7.2 Å thick, with its lowest 50% of atoms held. It has narrow (0001) terraces, between steps of both close-packed sorts. In rev-vdW-DF2's tests of this slab with Cl, CO and an adatom, a finer k-mesh than the energies' moved an energy of adsorption by up to 0.01 eV (0.6%), a wider cell (where the site was the same) by 0.01 eV (0.6%), and more held layers by 0.13 eV (7.0%), where the percentages are of those energies' mean size.", "method": "Plane-wave PAW DFT in our DFT code. rev-vdW-DF2 made the structures and vibrations, from starts that learned potentials proposed, and r²SCAN+rVV10, optB88-vdW and RPBE are single points on those structures. optB88-vdW is close kin to rev-vdW-DF2, so their agreement shows little, and RPBE has no dispersion, so it binds large fragments too weakly. A star marks what is adsorbed. Each fragment is alone in its cell on a clean face, where a film that grows is crowded and rough. Energies are electronic, with no zero-point energy unless they say so. The slab is Ru80, with its lowest 40 atoms held, in a cell of 1.35 nm² by 25 Å, with a dipole correction. Its k-mesh is 2×2 shifted for structures and 3×3 for energies, which are extrapolated from a Gaussian smearing of 0.2 eV. Each energy had a search for lower electronic states. rev-vdW-DF2's also tested for a magnet, and the other methods have spin only where it found one. Wavenumbers are with the slab held still, so by the reduced mass the stretch of a bond to one of its atoms is too low, by up to about half where that atom is much the lighter. Reactants and products are each at their lowest found, and apart, from runs that aren't among those timed here. Atoms count as bonded within 1.22 times the sum of their covalent radii plus 0.1 Å, and hollows of different stacking aren't told apart.", "search": "The learned potential PET-MAD began 18 scans and 40 guesses with the bonds half made, and refined the lowest, which it also tried at 24 other places. Another learned potential climbed from 32 copies of the lowest tops. DFT tried 3 of the lowest paths, and a lower one may exist. Moves between sites and conformers are taken to be faster than the step. One calculator jumped between all these structures, which is the likely cause of any warning on its trajectory's energy.", "known_errors": ["Against 15 barriers of small molecules on Ru, Rh, Ir and NiAl, derived from measurements (three are those of functionals that match molecular beams, one of them RPBE), the mean absolute error was 0.41 eV (46% of the mean size) in rev-vdW-DF2, 0.50 (55%) in r²SCAN+rVV10, 0.35 (39%) in optB88-vdW and 0.16 (18%) in RPBE. On average rev-vdW-DF2 put the 7 from the gas 0.56 eV (77%) too low, the 5 splittings on the surface 0.29 eV (31%) too low and the 3 recombinations 0.28 eV (22%) too high. In rev-vdW-DF2, 29 differences between them of over 0.2 eV (0.87 on average) were 58% off, and 86% had the right sign. So rev-vdW-DF2 missed our pass mark (0.2 eV and 25%, with differences under 50% off and 85% right in sign). RPBE met it. Trends between faces are barely tested. No measured case had a halogen, a precursor or a large ligand, or was on Mo or a silicide.", "A random 162 steps were searched again on PET-MAD alone, about three times as hard and from another seed. In rev-vdW-DF2 its top was over 0.1 eV lower (about 14% of a typical barrier) in 24, and that much higher in 11. Only 10 of the lower ones were converged saddles that lead to the products, and those were at most 0.5 eV lower.", "As a test of the program alone, VASP made r²SCAN+rVV10 single points on the same structures for 1099 steps of smaller fragments without spin. Its barriers differed from our DFT code's by a mean 0.004 eV (0.6% of their mean size), and by at most 0.03."], "outcome": "The top is a saddle that was converged on DFT's forces, with a negative curvature along its mode. DFT relaxations from its two sides gave the structures before and after it. Those could stop at 0.05 eV/Å, so either may be a shelf and no true minimum.", "top_above_the_reactants_eV": {"rev-vdW-DF2": 0.45, "r²SCAN+rVV10": 0.53, "optB88-vdW": 0.47, "RPBE": 0.62, "range": "0.17 eV, 33% of their mean size (0.08 eV without RPBE)"}, "reaction_energy_eV": {"rev-vdW-DF2": -0.46, "r²SCAN+rVV10": -0.53, "optB88-vdW": -0.45, "RPBE": -0.19, "range": "0.34 eV, 83% of their mean size (0.08 eV without RPBE)", "signs": "agree"}, "rates": {"about": "By transition-state theory, at kT/h over the highest in free energy of the top and the two sides, with no tunnelling, diffusion or count of equivalent paths. Where two fragments meet, a constant is per site, and is to be multiplied by both coverages. The adsorbate's atoms vibrate harmonically on a rigid slab, with imaginary modes and those under 50 cm⁻¹ raised to that, which understates the entropy of what is loosely bound.", "°C": [200, 300, 400], "forward": {"rev-vdW-DF2_zero_point_change_to_the_top_eV": -0.05, "rev-vdW-DF2_prefactor_over_the_top_at_300_°C_per_s": "3.2e+12", "log10_rate_constant_per_s": {"rev-vdW-DF2": [8.2, 9.0, 9.5], "r²SCAN+rVV10": [7.3, 8.2, 8.9], "optB88-vdW": [8.0, 8.8, 9.4], "RPBE": [6.3, 7.4, 8.2], "range": [1.9, 1.6, 1.3], "range_without_RPBE": [0.9, 0.8, 0.6]}}, "backward": {"rev-vdW-DF2_zero_point_change_to_the_top_eV": 0.01, "rev-vdW-DF2_prefactor_over_the_top_at_300_°C_per_s": "2.9e+12", "log10_rate_constant_per_s": {"rev-vdW-DF2": [2.7, 4.4, 5.6], "r²SCAN+rVV10": [1.1, 3.1, 4.5], "optB88-vdW": [2.6, 4.3, 5.6], "RPBE": [3.7, 5.2, 6.3], "range": [2.6, 2.1, 1.8], "range_without_RPBE": [1.6, 1.3, 1.1]}}}, "in_rev-vdW-DF2": {"apart": {"SiN(C(CH3)(NCH3))(CH3)*": "N to 1 Ru; Si to 5 Ru", "Me-amd*": "N to 1 Ru (×2)", "Si*": "Si to 5 Ru"}, "along_the_path": {"before": {"eV_against_the_top_on_the_structures_mesh": -0.18, "parting_N11–Si16_Å": 1.9, "bonded": "N to 1 Ru (×2); Si to 5 Ru"}, "top": {"eV_against_the_top_on_the_structures_mesh": 0.0, "parting_N11–Si16_Å": 2.42, "bonded": "N to 1 Ru (×2); Si to 5 Ru"}, "after": {"eV_against_the_top_on_the_structures_mesh": -0.3, "parting_N11–Si16_Å": 3.37, "bonded": "N to 1 Ru (×2); Si to 5 Ru"}}, "at_the_top": {"bonds_to_the_slab_Å": {"N5–Ru(s)": [2.08], "N11–Ru(s)": [2.12], "Si16–Ru(s)": [2.39, 2.4, 2.53, 2.55, 2.65]}, "own_bonds_Å": {"C1–N5": 1.46, "N5–C6": 1.32, "C6–C7": 1.5, "C6–N11": 1.36, "N11–C12": 1.46}, "bader_charge_e": 0.13, "bader_charges_e": {"C1": 0.33, "N5": -1.09, "C6": 0.99, "C7": 0.02, "N11": -1.11, "C12": 0.32, "Si16": 0.5}, "work_function_eV": {"clean": 4.87, "with_it": 3.84}, "d_band_centre_of_the_bonded_atoms_when_clean_eV": -1.45, "largest_move_of_a_slab_atom_Å": 0.12, "wavenumbers_cm-1": "124i 47 81 89 102 143 167 199 220 233 246 262 273 321 353 399 517 546 610 799 950 1000 1022 1070 1083 1102 1130 1139 1328 1352 1378 1397 1409 1416 1426 1436 1440 1454 1484 2892 2896 2942 2948 2959 2979 2988 3022 3058", "structure_Å": "C1 0.00 0.00 2.77; H2 -0.53 0.11 3.73; H3 -0.16 0.92 2.18; H4 1.09 -0.08 2.95; N5 -0.49 -1.14 2.00; C6 -0.68 -2.30 2.62; C7 -0.39 -2.47 4.08; H8 -0.17 -3.51 4.33; H9 -1.25 -2.15 4.70; H10 0.47 -1.86 4.38; N11 -1.18 -3.35 1.90; C12 -1.62 -4.56 2.60; H13 -0.76 -5.19 2.89; H14 -2.22 -4.33 3.49; H15 -2.24 -5.14 1.90; Si16 -2.82 -2.44 0.38; Ru(s) -0.83 -0.91 -0.04; Ru(s) -0.48 -3.58 -0.09; Ru(s) -3.05 -1.05 -1.56; Ru(s) -2.74 -3.88 -1.53; Ru(s) -5.11 -2.71 -0.66"}}, "run_times": ["a search for a fragment's poses with the learned potential PET-MAD (96 atoms): 1,109 s on 16 vCPUs (AMD EPYC).", "a search for a step's saddles with the learned potential PET-MAD (96 atoms): 1,083 s on 16 vCPUs (AMD EPYC).", "rev-vdW-DF2 search for a saddle and its ends in our DFT code, with the learned potential PET-MAD choosing the steps, 2 runs (96 atoms): 583 to 1,004 s each on 16 vCPUs (AMD EPYC, Intel Xeon).", "rev-vdW-DF2 relaxation of a slab in our DFT code (80 atoms): 45 s on 16 vCPUs (AMD EPYC).", "rev-vdW-DF2 single point on a slab in our DFT code, with a search for lower electronic states, 3 runs (80 to 96 atoms): 31 to 459 s each on 16 vCPUs (AMD EPYC).", "r²SCAN+rVV10 single point on a slab in our DFT code, with a search for lower electronic states, 2 runs (80 to 96 atoms): 170 to 330 s each on 16 vCPUs (AMD EPYC).", "optB88-vdW single point on a slab in our DFT code, with a search for lower electronic states, 2 runs (80 to 96 atoms): 45 to 279 s each on 16 vCPUs (AMD EPYC, Intel Xeon).", "RPBE single point on a slab in our DFT code, with a search for lower electronic states, 2 runs (80 to 96 atoms): 39 to 77 s each on 16 vCPUs (AMD EPYC).", "searches for saddles and their ends with a learned potential, and not DFT (96 atoms): 29 s on one shared H100.", "rev-vdW-DF2 force constants of an adsorbate by finite differences in our DFT code, 3 runs (96 atoms): 824 to 2,506 s each on 16 vCPUs (AMD EPYC, Intel Xeon)."]}